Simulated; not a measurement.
{"material": "amorphous Ta₆₅Al₁₉Si₁₆ oxide", "family": "optical oxide films and glasses", "design": {"base": "Ta", "second": "Si", "second_percent": 16, "third": "Al", "third_percent": 19, "fourth": null, "fourth_percent": 0}, "nominal_atomic_percent": {"Al": 5.88, "O": 69.04, "Si": 4.95, "Ta": 20.12}, "method": "One cell of this glass, which learned potentials quenched from the melt and DFT then relaxed. One cell's values scatter about the glass's. Springs kept the hot anions from pairing. So fast a quench leaves more disorder than a real glass has, and the composition may really crystallise or unmix. VASP then calculated the cells in r²SCAN+rVV10 at one k-point, without spin. A cell counts as relaxed if no force is over 0.15 eV/Å. A learned potential proposes how the ions follow a strain or a field, and directions in which it slides are pinned. That can leave one cell's modulus a fifth too high. The moduli are Voigt's averages, an upper bound. Neighbours are counted within 1.32 times the cation's usual distance to its three nearest anions, and their means are over the cations. The mean bond length averages each kind of bond's median. The formation energy is from the elements' crystals and molecules, whose runs had their own cutoff and k-meshes, with no correction. The electrons' responses are plain r²SCAN's. The spectrum is of independent electrons on a finer mesh, with the empty bands raised by HSE06's shift. Tauc's line is fitted where α is 30,000 to 200,000 per cm, and no gap is given where it ends well below the cells' lowest transitions. The index is at 633 nm, from ε∞ in a finite field, with that spectrum's dispersion.", "check_against_measurements": {"summary": "Against measurements on dense films and bulk glasses of oxides and oxynitrides, this method's mean error, and its root-mean-square error in a change, were: density 1% low and 5% (45 cases); Young's modulus 18% low and 21% (29 cases); index 1% high and 3% (34 cases); dielectric constant κ 3% low and 37% (76 cases); Tauc gap 13% low and 23% (31 cases, and 1 with no value). Over amorphous materials of all sorts, they were 1% high and 2% for 50 bond lengths, and 1% high and 13% for 53 coordination numbers. No formation energy or thermal conductivity was compared.", "properties": {"density": {"bar": "met", "least_change_taken_as_resolved": "12%"}, "Young's modulus": {"bar": "missed, with an error in a change of 21% (23% among films), against a bar of 11% and 64% for predicting no change", "least_change_taken_as_resolved": "26%"}, "refractive index": {"bar": "missed, with an error in a change of 4.1% among films, against a bar of 3.5% and 19% for predicting no change", "least_change_taken_as_resolved": "7%"}, "dielectric constant κ": {"bar": "missed, with an error in a change of 37% (45% among films), against a bar of 15% and 90% for predicting no change", "least_change_taken_as_resolved": "57%"}, "Tauc gap": {"bar": "missed, with an error in a change of 23%, against a bar of 9% and 39% for predicting no change", "least_change_taken_as_resolved": "26%"}, "mean bond length": {"bar": "missed, with an error in a change of 2.7% among films, against a bar of 2% and 22% for predicting no change", "least_change_taken_as_resolved": "4%"}, "mean coordination number": {"bar": "missed, with an error in a change of 13% (15% among films), against a bar of 10% and 69% for predicting no change", "least_change_taken_as_resolved": "17%"}}}, "atoms_in_the_cell": {"Al": 5, "O": 70, "Si": 5, "Ta": 21}, "density_g_per_cm3": 6.105, "youngs_modulus_gpa": 79.882, "mean_coordination": 5.032, "mean_bond_length_angstrom": 1.882, "formation_energy_ev_per_atom": -3.011, "bulk_modulus_gpa": 67.462, "shear_modulus_gpa": 30.661, "failures": [], "structure_from_the_learned_potential": {"cubic_cell_side_angstrom": 11.253, "positions_angstrom": {"Al": [[8.593, 3.444, 8.242], [2.113, 4.177, 5.373], [9.887, 3.98, 11.187], [8.828, 6.086, 9.18], [5.479, 10.194, 10.003]], "O": [[6.748, 8.929, 10.12], [9.534, 10.176, 9.412], [9.415, 1.26, 2.852], [8.206, 8.524, 5.018], [4.828, 1.569, 3.977], [7.085, 11.207, 5.481], [2.496, 2.463, 8.939], [3.545, 4.969, 5.995], [2.442, 0.415, 4.262], [10.593, 9.236, 6.843], [5.019, 6.536, 10.31], [10.666, 8.736, 0.379], [6.052, 3.351, 5.956], [9.244, 11.143, 0.705], [5.072, 7.981, 1.298], [7.191, 6.436, 8.619], [2.99, 7.97, 5.314], [1.088, 7.814, 2.326], [1.506, 5.724, 4.528], [10.393, 2.323, 0.403], [8.988, 7.38, 10.314], [3.584, 0.304, 9.178], [6.344, 0.204, 9.303], [2.374, 3.471, 0.0], [3.631, 9.813, 3.004], [7.923, 8.959, 1.293], [9.948, 6.051, 7.872], [7.563, 6.513, 2.564], [1.102, 9.962, 9.0], [7.205, 2.661, 2.298], [6.396, 8.901, 7.423], [4.162, 9.095, 9.421], [7.479, 1.829, 11.017], [0.444, 10.481, 1.902], [2.57, 5.997, 0.335], [0.962, 9.279, 4.636], [9.902, 8.22, 3.12], [1.92, 2.49, 6.328], [2.012, 0.428, 11.04], [3.71, 1.756, 1.394], [9.357, 0.332, 7.013], [5.782, 7.346, 5.278], [10.757, 1.826, 5.345], [6.357, 9.187, 3.426], [9.721, 10.485, 4.469], [3.706, 6.208, 2.711], [6.784, 4.619, 4.052], [4.476, 1.361, 6.809], [10.469, 6.864, 5.39], [8.889, 4.378, 9.732], [0.099, 4.868, 10.772], [1.088, 1.791, 2.403], [7.852, 2.249, 5.024], [5.681, 4.918, 1.196], [4.562, 10.475, 0.254], [9.108, 4.464, 4.736], [2.712, 3.465, 3.857], [8.137, 4.486, 6.832], [8.834, 4.54, 1.231], [1.037, 4.766, 1.907], [4.427, 7.036, 7.739], [0.54, 1.046, 7.667], [2.436, 10.664, 6.719], [4.707, 10.025, 5.431], [6.466, 11.242, 1.886], [2.021, 8.989, 0.31], [0.435, 4.18, 6.154], [10.171, 3.048, 7.593], [5.056, 2.329, 10.212], [7.223, 2.464, 8.485]], "Si": [[7.571, 3.92, 5.321], [0.198, 2.483, 6.704], [0.716, 9.017, 1.294], [6.497, 1.733, 9.697], [1.464, 4.746, 0.313]], "Ta": [[3.25, 1.897, 10.668], [2.593, 10.061, 10.121], [5.856, 7.618, 8.925], [4.167, 6.71, 5.957], [4.446, 6.285, 0.807], [5.101, 9.759, 1.972], [9.179, 0.815, 5.219], [7.845, 1.086, 1.436], [10.063, 5.233, 6.198], [10.72, 10.609, 8.041], [6.444, 9.24, 5.612], [8.959, 9.095, 10.938], [2.762, 1.172, 7.564], [10.853, 0.969, 1.642], [7.256, 4.559, 2.221], [8.026, 8.182, 3.014], [10.489, 8.726, 4.912], [2.93, 1.824, 3.088], [2.805, 9.957, 5.008], [1.856, 6.172, 2.834], [5.825, 1.568, 5.496]]}}, "structure_relaxed_by_dft": {"cubic_cell_side_angstrom": 11.222, "positions_angstrom": {"Al": [[8.55, 3.437, 8.185], [2.149, 4.153, 5.37], [9.858, 3.963, 11.129], [8.762, 6.073, 9.135], [5.411, 10.176, 9.952]], "O": [[6.666, 8.886, 10.095], [9.457, 10.183, 9.382], [9.431, 1.231, 2.857], [8.213, 8.492, 5.018], [4.823, 1.546, 4.001], [7.112, 11.171, 5.466], [2.457, 2.443, 8.957], [3.598, 4.908, 5.982], [2.407, 0.434, 4.278], [10.526, 9.195, 6.837], [4.911, 6.533, 10.289], [10.6, 8.684, 0.41], [6.014, 3.342, 5.944], [9.229, 11.091, 0.694], [5.068, 7.96, 1.333], [7.109, 6.386, 8.623], [3.029, 7.952, 5.209], [1.08, 7.769, 2.37], [1.538, 5.712, 4.563], [10.315, 2.303, 0.401], [8.939, 7.373, 10.253], [3.598, 0.293, 9.203], [6.362, 0.188, 9.31], [2.416, 3.473, 0.05], [3.636, 9.836, 3.004], [7.849, 8.949, 1.274], [9.892, 6.039, 7.828], [7.551, 6.504, 2.572], [1.052, 9.976, 8.995], [7.28, 2.666, 2.323], [6.383, 8.878, 7.422], [4.111, 9.062, 9.367], [7.494, 1.897, 10.948], [0.444, 10.426, 1.934], [2.532, 5.996, 0.422], [0.963, 9.253, 4.666], [9.877, 8.228, 3.083], [1.958, 2.47, 6.304], [1.963, 0.434, 11.026], [3.741, 1.704, 1.405], [9.346, 0.374, 6.962], [5.808, 7.344, 5.24], [10.777, 1.821, 5.288], [6.361, 9.24, 3.432], [9.712, 10.443, 4.46], [3.725, 6.162, 2.756], [6.732, 4.627, 4.04], [4.469, 1.345, 6.851], [10.445, 6.809, 5.34], [8.858, 4.36, 9.675], [0.118, 4.816, 10.715], [1.126, 1.785, 2.374], [7.815, 2.245, 5.022], [5.697, 4.898, 1.174], [4.498, 10.435, 0.243], [9.084, 4.42, 4.696], [2.72, 3.484, 3.817], [8.095, 4.499, 6.795], [8.832, 4.576, 1.191], [0.979, 4.726, 1.926], [4.378, 7.042, 7.645], [0.538, 1.059, 7.643], [2.433, 10.611, 6.731], [4.714, 10.038, 5.434], [6.457, 0.031, 1.802], [1.984, 8.932, 0.323], [0.472, 4.155, 6.131], [10.123, 3.077, 7.501], [5.052, 2.33, 10.164], [7.194, 2.43, 8.395]], "Si": [[7.522, 3.916, 5.294], [0.222, 2.476, 6.663], [0.688, 8.952, 1.325], [6.492, 1.735, 9.649], [1.454, 4.719, 0.344]], "Ta": [[3.258, 1.878, 10.671], [2.548, 10.02, 10.116], [5.772, 7.589, 8.9], [4.182, 6.665, 5.863], [4.431, 6.261, 0.846], [5.105, 9.755, 1.961], [9.179, 0.84, 5.142], [7.864, 1.116, 1.387], [10.036, 5.178, 6.176], [10.65, 10.596, 8.01], [6.445, 9.229, 5.614], [8.912, 9.082, 10.906], [2.743, 1.154, 7.581], [10.871, 0.953, 1.627], [7.27, 4.57, 2.212], [8.002, 8.188, 3.009], [10.449, 8.675, 4.909], [2.967, 1.816, 3.107], [2.8, 9.933, 5.003], [1.858, 6.118, 2.846], [5.824, 1.541, 5.533]]}}, "run_times": ["melt and quench on the learned potential PET-MAD-S 1.6 (with VASP's single points, to correct its pressure), 6 runs (100 to 101 atoms): 4,908 to 7,292 s each on 4 vCPUs (AMD EPYC).", "r²SCAN+rVV10 relaxation in VASP, 6 runs (100 to 101 atoms): 441 to 2,310 s each on 16 vCPUs (AMD EPYC, Intel Xeon).", "r²SCAN response to a field in VASP, 4 runs (100 atoms): 1,139 to 2,702 s each on 16 vCPUs (AMD EPYC, Intel Xeon).", "r²SCAN+rVV10 force constants in VASP, 4 runs (100 atoms): 452 to 895 s each on 16 vCPUs (AMD EPYC).", "r²SCAN+rVV10 elastic constants in VASP, 6 runs (100 to 101 atoms): 1,150 to 1,983 s each on 16 vCPUs (AMD EPYC).", "HSE06 levels in VASP, 4 runs (100 atoms): 178 to 291 s each on 16 vCPUs (AMD EPYC, Intel Xeon).", "r²SCAN optical spectrum in VASP, 4 runs (100 atoms): 595 to 1,136 s each on 16 vCPUs (AMD EPYC, Intel Xeon)."]}